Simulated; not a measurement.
{"reaction": "ZrCl3(OSiMe3) → ZrCl3 + OSiMe3", "what": "Loss of OSiMe3 from trichloro(trimethylsiloxo)zirconium as a radical, in the gas", "ligands": {"OSiMe3": "trimethylsiloxo"}, "about": "Each species is calculated as one uncharged molecule in vacuum, in its lowest form found, whatever its form in a real solid, liquid or vapour. Molecules are chosen to fill series, and some have never been made.", "series": ["Loss of OSiMe3 from MCl3(OSiMe3) as a radical, in the gas", "Loss of X from ZrCl3X as a radical, in the gas", "Loss of OSiMe3 from Zr(OSiMe3)Z3 as a radical, in the gas"], "method": {"program": "The DFT code, in Gaussian basis sets, with all electrons and scalar relativity (X2C).", "structures": "Shapes, conformers and spins were searched with the learned potential OrbMol-v2. The lowest few of each spin were then relaxed in PBE0-D3(BJ), which also gave the harmonic vibrations. That used x2c-TZVPPall on C and H, and the energies' basis on other atoms.", "energies": "Single points on those structures, each with a search for lower electronic states, in x2c-TZVPPall (quadruple zeta from K on) with added diffuse functions, and with no counterpoise correction. Open shells are unrestricted, and so is a singlet where that lowers it. Each species has the spin that is lowest in ωB97M-V, which is the main method. ωB97M(2) is a double hybrid. Its second-order term can fail badly for a partly filled d shell, above all in the first row.", "CCSD(T)": "On restricted Hartree–Fock orbitals, in x2c-TZVPPall, plus MP2's change on going to x2c-QZVPPall with added diffuse functions. Hf to Hg instead have cc-pwCVTZ-PP and cc-pwCVQZ-PP, with core potentials. The valence is correlated, with any shells just under it, and the rest is frozen. It isn't extrapolated to a complete basis.", "thermal_terms": "An ideal gas at 1 bar, of rigid rotors with PBE0-D3(BJ)'s unscaled harmonic vibrations. The entropy of modes under about 100 cm⁻¹ is damped by Grimme's formula. Only one conformer counts, so entropies and free energies of floppy molecules are rough. All the methods share these terms, and the spin–orbit shift.", "charges_and_bond_orders": "Intrinsic charges and spin populations come from the DFT code's own form of intrinsic atomic orbitals, and bond orders are Wiberg–Mayer indices in similar orbitals.", "spin_orbit_coupling": "Its shift is that of self-consistent two-component PBE0, in a triple-zeta basis with spin–orbit core potentials on heavy atoms. A light degenerate radical has its first-order lowering instead, and a free F, Cl or Br atom has its hydride's shift plus that lowering (an atom's from the DFT code's built-in PBE atom)."}, "check_against_measurements": "This reaction counts as unchecked, as the check had too few cases like it. On 30 measured transition metals' bond enthalpies (nearly all to F, Cl or methyl, and none of them to Zr or Hf), ωB97M-V is off by a mean of 18 kJ/mol (4.8%), and passes the marks that were set beforehand.", "check_of_the_search": "Of 139 random reactions that were searched again, with 2.5 times the effort and other random starts, 0 of 263 species and 2 of 32 saddles came out over 4 kJ/mol lower. The largest fall in a barrier was 41 kJ/mol (13%). The reaction enthalpies moved by a mean of 0.1 kJ/mol (0.04%). That leaves out 1 whose repeat hadn't ended.", "products_less_reactants": {"enthalpy_at_298_K_kJ_per_mol": {"ωB97M-V": 556.4, "PBE0-D3(BJ)": 545.9, "r²SCAN-D4": 543.2, "ωB97M(2)": 565.3, "CCSD(T)": 568.4}, "agreement": "The 5 values agree on its sign. They span 25 kJ/mol, or 5% of ωB97M-V's.", "its_parts_kJ_per_mol": {"ωB97M-V electronic energy": 565.2, "spin–orbit shift": -0.9, "PBE0-D3(BJ) zero-point energy": -8.0, "heating to 298 K": 0.1}, "PBE0-D3(BJ)_entropy_at_298_K_J_per_mol_K": 179, "ωB97M-V_Gibbs_energy_at_1_bar_kJ_per_mol": {"298 K": 503, "500 K": 465, "700 K": 427}, "D3(BJ)_dispersion's_part_of_PBE0's_value_kJ_per_mol": 14.5}, "the_broken_bond_in_PBE0-D3(BJ)": {"ligand": "OSiMe3", "distances_Å": {"Zr–O": 1.872}, "bond_order": 1.16, "relaxed_force_constant_N_per_m": 441, "ligand's_intrinsic_charge_e": -0.25, "ligand's_Bader_charge_e": -0.55, "electronic_energy_to_part_the_unrelaxed_fragments_kJ_per_mol": 579, "their_relaxation_afterwards_kJ_per_mol": {"the rest": -21, "the ligand": -4}}, "ceilings_on_the_rate": {"method": "A rough ceiling, as no path was searched: the equilibrium constant, times the rate at which the two products would rejoin if every collision of hard spheres 5 Å across did so, and at most kT/h. A barrier to rejoining, a change of spin or the need to line up makes the real rate lower, perhaps by powers of ten. It's the forward rate alone, in the high-pressure limit, so a small molecule at a reactor's pressure can be far slower, and a surface far faster. The rates aren't checked against measurements, and an error of 10 kJ/mol changes one 8-fold at 300 °C. The methods share their entropies, whose error can be tenfold too, and isn't in the spread.", "200 °C": {"log10_of_the_rate_per_s": {"ωB97M-V": -42.2, "PBE0-D3(BJ)": -41.0, "r²SCAN-D4": -40.7, "ωB97M(2)": -43.2, "CCSD(T)": -43.5}, "spread_across_methods_in_powers_of_ten": 2.8, "in_ωB97M-V": {"set_by": "the products' parting", "ΔH_kJ_per_mol": 555, "log10_of_the_prefactor_of_exp(−ΔH/RT)_per_s": 19.0}}, "300 °C": {"log10_of_the_rate_per_s": {"ωB97M-V": -31.4, "PBE0-D3(BJ)": -30.5, "r²SCAN-D4": -30.2, "ωB97M(2)": -32.2, "CCSD(T)": -32.5}, "spread_across_methods_in_powers_of_ten": 2.3, "in_ωB97M-V": {"set_by": "the products' parting", "ΔH_kJ_per_mol": 553, "log10_of_the_prefactor_of_exp(−ΔH/RT)_per_s": 19.0}}, "400 °C": {"log10_of_the_rate_per_s": {"ωB97M-V": -23.9, "PBE0-D3(BJ)": -23.1, "r²SCAN-D4": -22.9, "ωB97M(2)": -24.6, "CCSD(T)": -24.8}, "spread_across_methods_in_powers_of_ten": 2.0, "in_ωB97M-V": {"set_by": "the products' parting", "ΔH_kJ_per_mol": 552, "log10_of_the_prefactor_of_exp(−ΔH/RT)_per_s": 18.9}}}, "species": [{"species": "ZrCl3(OSiMe3)", "name": "trichloro(trimethylsiloxo)zirconium", "formula": "C3H9Cl3OSiZr", "spin": "singlet", "starts_relaxed": {"by the learned potential": 24, "by DFT, until clearly higher": 3}, "in_PBE0-D3(BJ)": {"bonds_to_the_centre": [{"ligand": "Cl", "count": 3, "distances_Å": {"Zr–Cl": 2.342}, "bond_order": 0.98, "relaxed_force_constant_N_per_m": 230, "ligand's_intrinsic_charge_e": -0.38}, {"ligand": "OSiMe3", "count": 1, "distances_Å": {"Zr–O": 1.872}, "bond_order": 1.16, "relaxed_force_constant_N_per_m": 441, "ligand's_intrinsic_charge_e": -0.25}], "angles_degrees": {"Cl–Zr–Cl": [111], "Cl–Zr–O": [108]}, "centre's_charge_e": {"intrinsic": 1.38, "Bader": 2.46}, "dipole_moment_D": 3.6, "highest_filled_level_eV": -8.73, "orbital_gap_eV": 6.89, "zero_point_energy_kJ_per_mol": 312.0, "entropy_at_298_K_J_per_mol_K": 531, "strongest_harmonic_infrared_bands_[cm⁻¹,km/mol]": [[415, 246], [769, 46], [866, 389], [980, 961], [1280, 123]], "atoms_Å": "Zr 0.000 0.000 0.000; Cl -0.449 -2.216 0.611; Cl -1.433 1.474 1.123; Cl 2.241 0.543 0.416; C -0.251 2.105 -3.925; Si -0.608 0.335 -3.478; C -2.395 -0.100 -3.757; C 0.534 -0.842 -4.356; O -0.313 0.174 -1.838; H -0.894 2.788 -3.365; H -0.423 2.279 -4.990; H 0.788 2.362 -3.707; H -3.052 0.567 -3.194; H -2.655 -0.015 -4.814; H -2.602 -1.125 -3.442; H 0.348 -1.873 -4.044; H 1.579 -0.606 -4.143; H 0.391 -0.788 -5.437"}}, {"species": "ZrCl3", "name": "zirconium trichloride", "formula": "Cl3Zr", "spin": "doublet", "⟨S²⟩_in_ωB97M-V": 0.751, "starts_relaxed": {"by the learned potential": 16, "by DFT, until clearly higher": 5}, "in_PBE0-D3(BJ)": {"bonds_to_the_centre": [{"ligand": "Cl", "count": 3, "distances_Å": {"Zr–Cl": 2.327}, "bond_order": 1.03, "relaxed_force_constant_N_per_m": 235, "ligand's_intrinsic_charge_e": -0.36}], "angles_degrees": {"Cl–Zr–Cl": [120]}, "centre's_charge_e": {"intrinsic": 1.07, "Bader": 1.92}, "centre's_intrinsic_spin_population": 1.05, "dipole_moment_D": 0.0, "highest_filled_level_eV": -6.25, "orbital_gap_eV": 3.61, "zero_point_energy_kJ_per_mol": 8.6, "entropy_at_298_K_J_per_mol_K": 342, "strongest_harmonic_infrared_bands_[cm⁻¹,km/mol]": [[423, 245]], "atoms_Å": "Zr 0.000 0.000 0.000; Cl 0.529 -2.262 0.126; Cl -2.108 0.664 -0.728; Cl 1.581 1.598 0.600"}}, {"species": "OSiMe3", "name": "trimethylsiloxyl radical", "formula": "C3H9OSi", "smiles": "C[Si](C)(C)[O]", "spin": "doublet", "⟨S²⟩_in_ωB97M-V": 0.754}], "run_times": ["search over shapes, conformers and spins, with the learned potential OrbMol-v2, 3 runs (4 to 18 atoms): 11 to 96 s each on 4 vCPUs (AMD EPYC).", "PBE0-D3(BJ) relaxations and vibrations, in the DFT code (18 atoms): 531 s on 8 vCPUs (AMD EPYC).", "single points in four functionals, with PBE0's charges and bond orders, in the DFT code (18 atoms): 214 s on 8 vCPUs (AMD EPYC).", "PBE0-D3(BJ) relaxations and vibrations, in the DFT code, 2 runs (4 to 14 atoms): 65 to 356 s each on 4 vCPUs (AMD EPYC).", "single points in four functionals, with PBE0's charges and bond orders, in the DFT code, 2 runs (4 to 14 atoms): 59 to 90 s each on 4 vCPUs (AMD EPYC).", "PBE0 single points without and with spin–orbit coupling, in the DFT code (18 atoms): 51 s on 8 vCPUs (Intel Xeon).", "CCSD(T) in a triple-zeta basis, and MP2 in a quadruple-zeta one, in the DFT code (18 atoms): 638 s on 32 vCPUs (Intel Xeon).", "PBE0 single points without and with spin–orbit coupling, in the DFT code, 2 runs (4 to 14 atoms): 27 to 49 s each on 4 vCPUs (AMD EPYC).", "CCSD(T) in a triple-zeta basis, and MP2 in a quadruple-zeta one, in the DFT code (4 atoms): 82 s on 8 vCPUs (AMD EPYC).", "CCSD(T) in a triple-zeta basis, and MP2 in a quadruple-zeta one, in the DFT code (14 atoms): 172 s on 16 vCPUs (AMD EPYC).", "PBE0-D3(BJ) single points of the two unrelaxed fragments, in the DFT code (14 atoms): 23 s on 8 vCPUs (Intel Xeon)."]}